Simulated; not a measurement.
{"formula": "NaLuTe2", "space_group": "P-3m1", "property": "band gap", "method": {"name": "HSE06, without phonons or spin–orbit coupling, but for the values that name the coupling", "program": "dft", "known_error": "In our tests on 150 semiconductors to which it gave 1 to 4 eV, HSE06 missed the measured gap by 0.3 eV on average, and was up to about 1 eV too narrow in ionic ones."}, "notes": ["The change that spin–orbit coupling makes to the gap is from HSE06 made self-consistent with it.", "In our tests on 16 gaps under 4 eV, HSE06 with the coupling was 0.2 eV narrower than measured on average, and it can be 1 eV narrower in an ionic crystal."], "values": {"band_gap_eV": 1.91, "gap_type": "indirect", "valence_top_at": "Γ", "conduction_bottom_at": "L", "least_direct_gap_eV": 2.85, "least_direct_gap_at": "Γ", "band_gap_with_spin_orbit_eV": 1.56, "least_direct_gap_with_spin_orbit_eV": 2.48}, "structure": {"cell": {"a": 4.291, "c": 7.577}, "sites": [["Na", "1a", 0, 0, 0], ["Lu", "1b", 0, 0, 0.5], ["Te", "2d", "1/3", "2/3", 0.2708]], "relaxed_in": "r²SCAN+rVV10", "starting_structure": "a calculated one from the Alexandria database"}, "ground_state": {"method": "r²SCAN+rVV10", "program": "dft", "energy_above_hull_meV_per_atom": 10, "band_gap_eV": 1.53, "band_gap_with_spin_orbit_eV": 1.21, "magnetic_order": "none"}, "notes_on_the_results": {"notes": ["The remaining notes are on the crystal's structure and ground state.", "The crystal lies 10 meV per atom above another structure of this formula, one built by analogy with a form of NaSmTe₂, in space group R-3m."]}, "run_times": {"this_property": ["HSE06 single point with band energies, 2 runs (4 atoms): 11 s (36 k-points, bands at 1 k-point) and 22 s (81 k-points, bands at 4 k-points) on 16 vCPUs (Intel Xeon).", "HSE06+SOC single point with band energies (4 atoms, 36 k-points, bands at 1 k-point): 25 s on 16 vCPUs (Intel Xeon).", "Together these used 15 vCPU-minutes."]}}